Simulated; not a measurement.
{"formula": "Ba2MgPoO6", "space_group": "Fm-3m", "property": "refractive index and optical absorption", "method": {"name": "r²SCAN by independent particles, moved to HSE06's gap, without excitons, local fields, phonons or spin–orbit coupling", "program": "dft", "known_error": "In our tests on 54 crystals with direct gaps over 1.2 eV, it missed the refractive index measured below the gap by 3% on average, while Abbe numbers were about a quarter too high, and absorption near the edge was often only half the measured."}, "notes": ["If p, d or f levels of Po form a band edge, spin–orbit coupling mixes them, which can brighten a weak or forbidden transition, though not one that parity forbids.", "The onsets share the error of HSE06's gap. In our tests on 150 semiconductors to which it gave 1 to 4 eV, HSE06 missed the measured gap by 0.3 eV on average, and was up to about 1 eV too narrow in ionic ones.", "The remaining notes are on the crystal's structure and ground state.", "Nearly all the compounds of Po from which the hull is built are copies of like elements' compounds, so a missing competing phase is likelier than usual."], "caution": "Some of these results are doubtful; see the notes after them.", "values": {"refractive_index_at_long_wavelengths": 2.04, "electronic_permittivity": 4.18, "refractive_index_at_589_nm": 2.15, "abbe_number": null, "onset_of_direct_absorption_at_1_per_μm_eV": 2.52, "onset_above_band_gap_eV": 0.5, "onset_of_direct_absorption_at_10_per_μm_eV": 3.47, "direct_absorption_at_589_nm_per_μm": 0, "efficiency_of_an_ideal_solar_cell_0.5_μm_thick_by_direct_absorption_percent": 9.6}, "structure": {"cell": {"a": 8.296}, "sites": [["Ba", "8c", 0.25, 0.25, 0.25], ["Mg", "4a", 0, 0, 0], ["Po", "4b", 0.5, 0.5, 0.5], ["O", "24e", 0.2539, 0, 0]], "relaxed_in": "r²SCAN", "starting_structure": "a guess, made by putting other elements into another crystal's structure, with its cell estimated from like compounds, by learned potentials and a fit to DFT's volumes"}, "ground_state": {"method": "r²SCAN", "program": "dft", "energy_above_hull_meV_per_atom": 0, "magnetic_order": "none"}, "notes_on_the_results": {"notes": ["Every transition is moved up by 0.98 eV, which makes the least direct gap 2.02 eV, as in HSE06. That is also its band gap.", "The transition across r²SCAN's least direct gap, at Γ, is forbidden or nearly so: its Kane energy 2|p|²/m is under 0.01 eV. The first transition at that point whose mean Kane energy is 1 eV or more lies 0.50 eV higher.", "Direct absorption that is under 1 per μm, but can still matter in a thick piece, begins at the least direct gap of 2.02 eV.", "Up to 9 eV, the mean ε₂, smoothed by 0.1 eV, has peaks of 1.6 at 4.3 eV and 6.4 at 8.2 eV.", "The index rises by 0.2165 from 656 to 486 nm, for an Abbe number of 5.3, which doesn't count, since the crystal absorbs at or near those wavelengths.", "Sunlight (AM1.5G) offers 14.2 mA/cm² above the band gap of 2.02 eV, of which a film 500 nm thick on a mirror, with no reflection at its front, absorbs 6.2. With only the radiative loss of a perfect absorber with that gap, a film's efficiency would be 9.6%.", "The remaining notes are on the crystal's structure and ground state.", "Spin–orbit coupling narrows the gap in r²SCAN little, if at all. In our tests on such compounds of Pb, Bi or Po, that gap was typically 20 to 30% narrower than HSE06's, which may itself be too wide."]}, "run_times": {"this_property": ["HSE06 single point with band energies (10 atoms, 5×5×5 k-mesh, bands at 3 k-points): 19 s on 16 vCPUs (AMD EPYC).", "r²SCAN single point with independent-particle optics, 2 runs (10 atoms, 5×5×5 k-mesh): 13 s (1 k-point for the optics, 24 empty bands) and 3.7 min (41 empty bands, k·p interpolation between the k-points) on 4 vCPUs (Intel Xeon).", "Together these used 21 vCPU-minutes."]}}